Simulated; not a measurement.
{"step": "SiHCH2CHCH2* → CH2CHCH2* + SiH*", "face": "PtSi(011)", "about": "Part of a network of reactions for the thermal atomic layer deposition of PtSi on itself. The slab was cut from the crystal at rev-vdW-DF2's lattice (a = 5.657, b = 3.626, c = 5.967 Å), and is 8.2 Å thick, with its lowest 50% of atoms held and Si outermost. In rev-vdW-DF2 it had the lowest surface energy of 37 endings of 9 low-index faces that aren't polar, each in its smallest cell, at chemical potentials midway between those of the film's equilibria with its two neighbouring solids. In rev-vdW-DF2's tests of this slab with Cl, CO and an adatom, a finer k-mesh than the energies' moved an energy of adsorption by up to 0.02 eV (1.4%), and more held layers by 0.11 eV (9.7%), where the percentages are of those energies' mean size.", "method": "Plane-wave PAW DFT in our DFT code. rev-vdW-DF2 made the structures and vibrations, from starts that learned potentials proposed, and r²SCAN+rVV10, optB88-vdW and RPBE are single points on those structures. optB88-vdW is close kin to rev-vdW-DF2, so their agreement shows little, and RPBE has no dispersion, so it binds large fragments too weakly. A star marks what is adsorbed. Each fragment is alone in its cell on a clean face, where a film that grows is crowded and rough. Energies are electronic, with no zero-point energy unless they say so. The slab is Pt48Si48, with its lowest 48 atoms held, in a cell of 1.58 nm² by 25 Å, with a dipole correction. Its k-mesh is 2×2 shifted for structures and 2×2 shifted for energies, which are extrapolated from a Gaussian smearing of 0.2 eV. Each energy had a search for lower electronic states. rev-vdW-DF2's also tested for a magnet, and the other methods have spin only where it found one. Wavenumbers are with the slab held still, so by the reduced mass the stretch of a bond to one of its atoms is too low, by up to about half where that atom is much the lighter. Reactants and products are each at their lowest found, and apart, from runs that aren't among those timed here. Atoms count as bonded within 1.22 times the sum of their covalent radii plus 0.1 Å, and hollows of different stacking aren't told apart.", "search": "The learned potential PET-MAD began 18 scans and 40 guesses with the bonds half made, and refined the lowest, which it also tried at 24 other places. Another learned potential climbed from 32 copies of the lowest tops. DFT tried 3 of the lowest paths, and a lower one may exist. Moves between sites and conformers are taken to be faster than the step. One calculator jumped between all these structures, which is the likely cause of any warning on its trajectory's energy.", "known_errors": ["Against 15 barriers of small molecules on Ru, Rh, Ir and NiAl, derived from measurements (three are those of functionals that match molecular beams, one of them RPBE), the mean absolute error was 0.41 eV (46% of the mean size) in rev-vdW-DF2, 0.50 (55%) in r²SCAN+rVV10, 0.35 (39%) in optB88-vdW and 0.16 (18%) in RPBE. On average rev-vdW-DF2 put the 7 from the gas 0.56 eV (77%) too low, the 5 splittings on the surface 0.29 eV (31%) too low and the 3 recombinations 0.28 eV (22%) too high. In rev-vdW-DF2, 29 differences between them of over 0.2 eV (0.87 on average) were 58% off, and 86% had the right sign. So rev-vdW-DF2 missed our pass mark (0.2 eV and 25%, with differences under 50% off and 85% right in sign). RPBE met it. Trends between faces are barely tested. No measured case had a halogen, a precursor or a large ligand, or was on Mo or a silicide.", "A random 162 steps were searched again on PET-MAD alone, about three times as hard and from another seed. In rev-vdW-DF2 its top was over 0.1 eV lower (about 14% of a typical barrier) in 24, and that much higher in 11. Only 10 of the lower ones were converged saddles that lead to the products, and those were at most 0.5 eV lower.", "As a test of the program alone, VASP made r²SCAN+rVV10 single points on the same structures for 1099 steps of smaller fragments without spin. Its barriers differed from our DFT code's by a mean 0.004 eV (0.6% of their mean size), and by at most 0.03."], "outcome": "The top is a saddle that was converged on DFT's forces, with a negative curvature along its mode. DFT relaxations from its two sides gave the structures before and after it. Those could stop at 0.05 eV/Å, so either may be a shelf and no true minimum.", "top_above_the_reactants_eV": {"rev-vdW-DF2": 0.61, "r²SCAN+rVV10": 0.77, "optB88-vdW": 0.58, "RPBE": 0.5, "range": "0.27 eV, 44% of their mean size (0.19 eV without RPBE)"}, "reaction_energy_eV": {"rev-vdW-DF2": 0.27, "r²SCAN+rVV10": 0.29, "optB88-vdW": 0.35, "RPBE": 0.31, "range": "0.08 eV, 26% of their mean size (0.08 eV without RPBE)", "signs": "agree"}, "rates": {"about": "By transition-state theory, at kT/h over the highest in free energy of the top and the two sides, with no tunnelling, diffusion or count of equivalent paths. Where two fragments meet, a constant is per site, and is to be multiplied by both coverages. The adsorbate's atoms vibrate harmonically on a rigid slab, with imaginary modes and those under 50 cm⁻¹ raised to that, which understates the entropy of what is loosely bound.", "°C": [200, 300, 400], "forward": {"rev-vdW-DF2_zero_point_change_to_the_top_eV": -0.04, "rev-vdW-DF2_prefactor_over_the_top_at_300_°C_per_s": "7.0e+13", "log10_rate_constant_per_s": {"rev-vdW-DF2": [7.6, 8.8, 9.6], "r²SCAN+rVV10": [6.0, 7.4, 8.5], "optB88-vdW": [8.0, 9.1, 9.9], "RPBE": [8.8, 9.8, 10.5], "range": [2.8, 2.4, 2.0], "range_without_RPBE": [2.0, 1.7, 1.4]}}, "backward": {"rev-vdW-DF2_zero_point_change_to_the_top_eV": 0.01, "rev-vdW-DF2_prefactor_over_the_top_at_300_°C_per_s": "3.1e+13", "log10_rate_constant_per_s": {"rev-vdW-DF2": [9.7, 10.4, 10.9], "r²SCAN+rVV10": [8.3, 9.2, 9.9], "optB88-vdW": [10.9, 11.4, 11.8], "RPBE": [11.4, 11.8, 12.1], "range": [3.1, 2.6, 2.2], "range_without_RPBE": [2.6, 2.2, 1.9]}}}, "in_rev-vdW-DF2": {"apart": {"SiHCH2CHCH2*": "C to 1 Si (×2); Si to 1 Pt and 1 Si", "CH2CHCH2*": "C to 1 Si (×2); C to 1 Pt", "SiH*": "Si to 2 Pt and 1 Si"}, "along_the_path": {"before": {"eV_against_the_top_on_the_structures_mesh": -0.08, "parting_C6–Si9_Å": 2.1, "bonded": "C to 1 Si; Si to 2 Pt and 1 Si"}, "top": {"eV_against_the_top_on_the_structures_mesh": 0.0, "parting_C6–Si9_Å": 2.91, "bonded": "C to 1 Si; Si to 2 Pt and 1 Si"}, "after": {"eV_against_the_top_on_the_structures_mesh": 0.0, "parting_C6–Si9_Å": 3.24, "bonded": "C to 1 Si; Si to 2 Pt and 1 Si"}}, "at_the_top": {"bonds_to_the_slab_Å": {"C1–Si(s)": [1.94], "Si9–Si(s)": [2.41], "Si9–Pt(s)": [2.42, 2.52]}, "own_bonds_Å": {"C1–C4": 1.48, "C4–C6": 1.35, "Si9–H10": 1.51}, "bader_charge_e": 0.01, "bader_charges_e": {"C1": -0.6, "C4": -0.01, "C6": -0.09, "Si9": 1.16}, "work_function_eV": {"clean": 5.07, "with_it": 4.65}, "d_band_centre_of_the_bonded_atoms_when_clean_eV": -3.4, "largest_move_of_a_slab_atom_Å": 0.2, "wavenumbers_cm-1": "32 69 128 129 155 232 265 298 401 462 560 587 704 730 886 926 988 1005 1086 1177 1287 1381 1411 1586 2060 2944 3001 3036 3040 3129", "structure_Å": "C1 0.00 0.00 1.90; H2 -0.48 -0.98 2.07; H3 1.06 -0.08 2.18; C4 -0.68 1.08 2.65; H5 -0.07 1.94 2.94; C6 -2.00 1.10 2.94; H7 -2.43 1.90 3.55; H8 -2.66 0.27 2.66; Si9 -2.49 3.11 0.88; H10 -2.17 4.03 2.03; Si(s) -0.04 0.23 -0.02; Pt(s) -2.85 4.42 -1.24; Pt(s) -0.88 2.39 -0.77; Si(s) -4.75 3.13 0.03"}}, "doubts": ["Some of these results are doubtful; see the notes after them."], "notes_on_the_results": {"doubts": ["On a rigid slab the saddle has no imaginary mode, so its lowest one is left out of the rates."]}, "run_times": ["a search for a fragment's poses with the learned potential PET-MAD (106 atoms): 443 s on 16 vCPUs (AMD EPYC).", "a search for a step's saddles with the learned potential PET-MAD (106 atoms): 1,058 s on 16 vCPUs (AMD EPYC).", "rev-vdW-DF2 search for a saddle and its ends in our DFT code, with the learned potential PET-MAD choosing the steps, 2 runs (106 atoms): 424 to 658 s each on 16 vCPUs (AMD EPYC).", "rev-vdW-DF2 relaxation of a slab in our DFT code (96 atoms): 43 s on 16 vCPUs (AMD EPYC).", "rev-vdW-DF2 single point on a slab in our DFT code, with a search for lower electronic states, 3 runs (96 to 106 atoms): 25 to 585 s each on 16 vCPUs (AMD EPYC).", "r²SCAN+rVV10 single point on a slab in our DFT code, with a search for lower electronic states, 2 runs (96 to 106 atoms): 137 to 222 s each on 16 vCPUs (AMD EPYC).", "optB88-vdW single point on a slab in our DFT code, with a search for lower electronic states, 2 runs (96 to 106 atoms): 42 to 55 s each on 16 vCPUs (AMD EPYC, Intel Xeon).", "RPBE single point on a slab in our DFT code, with a search for lower electronic states, 2 runs (96 to 106 atoms): 25 to 44 s each on 16 vCPUs (AMD EPYC, Intel Xeon).", "searches for saddles and their ends with a learned potential, and not DFT (106 atoms): 30 s on one shared H100.", "rev-vdW-DF2 force constants of an adsorbate by finite differences in our DFT code, 2 runs (106 atoms): 554 to 2,537 s each on 16 vCPUs (AMD EPYC, Intel Xeon)."]}